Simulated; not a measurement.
{"formula": "CaZrAs2", "space_group": "R-3m", "property": "optical response and colour of a metal", "method": {"name": "r²SCAN", "program": "dft", "known_error": "In our tests on 21 metals, its reflectance near 633 nm missed the measured one by 4 percentage points in the median, but by 19 to 28 in copper, TiN and AuAl₂, and in an earlier test by 38 in VN."}, "notes": ["The spectrum is that of independent particles, without local fields or spin–orbit coupling. The free electrons' damping isn't calculated, but taken as 0.1 eV. The transitions between bands are smeared by 0.1 eV, and their lifetimes, which would smooth peaks and dips, are left out.", "A reflectance is a flat surface's at normal incidence, and the colour is that of its mirror reflection in daylight. They and ε are means over polarisations. The film is free-standing and has that mean ε, and the sunlight is AM1.5G. The sphere is far smaller than the wavelength, and a value for a range is a mean over photon energy. The dip is the lowest clear local minimum from 390 to 750 nm, and its place is only rough.", "The lowest plasmon is taken as the first energy at which ε₁ rises through zero with an ε₂ under 2, or under 5 if that zero is sharp. The strongest peak of energy loss can lie far higher. Over 8 eV ε₁ often grazes zero, so the plasmon can be many eV wide, and another zero could have counted. Its energy hasn't been tested against measurement."], "structure": {"cell": {"a": 3.964, "c": 20.361}, "sites": [["Ca", "3a", 0, 0, 0], ["Zr", "3b", 0, 0, 0.5], ["As", "6c", 0, 0, 0.2421]], "relaxed_in": "r²SCAN", "starting_structure": "a calculated one from the Alexandria database"}, "values": {"unscreened_plasma_energy_of_free_electrons_eV": 2.13, "least_unscreened_plasma_energy_over_polarisations_eV": 1.83, "polarisation_of_plasmon_and_onset": "across c", "lowest_plasmon_eV": 16.63, "interband_onset_eV": null, "reflectance_percent": {"450 nm": 27, "550 nm": 38, "633 nm": 48, "650 nm": 47}, "permittivity_at_633_nm": {"ε1": 0.36, "ε2": 15}, "dip_in_reflectance": {"wavelength_nm": 460, "reflectance_percent": 27}, "interband_ε2": {"0.5 eV": 1.4, "0.75 eV": 0.46, "1 eV": 10, "1.25 eV": 23, "1.5 eV": 20, "2 eV": 14, "3 eV": 6.4, "5 eV": 10}, "colour_CIELAB": {"L*": 69, "a*": 8, "b*": 16, "C*": 18}, "sunlight_absorbed_by_an_opaque_piece_percent": 58, "daylight_through_a_10_nm_film_percent": 46, "width_of_hyperbolic_range_eV": 0.0, "absorption_of_a_small_sphere_in_water_um2_per_um3": {"400 to 700 nm": 16, "700 to 1350 nm": 4.4}, "mean_interband_ε2_from_800_to_2500_nm": 12}, "ground_state": {"method": "r²SCAN", "program": "dft", "energy_above_hull_meV_per_atom": 0, "magnetic_order": "none"}, "notes_on_the_results": {"notes": ["The free electrons' plasma energy is 2.13 eV (2.3 across c and 1.8 along c). The plasmon is given for light polarised across c, where the crystal conducts best. That polarisation's ε₁ first rises through zero at 0.51 eV, but with an ε₂ of 5.2 that is too damped to count as a plasmon. The lowest zero that is sharp, or has little loss, is the plasmon at 16.63 eV.", "Up to 8 eV, the mean ε₂ of the transitions between bands has local peaks of 23 at 1.3 eV and 12 at 4.4 eV. For light polarised across c, the ε₂ of the transitions between bands is already over 1 at 0.3 eV, the lowest energy that is looked at, so no onset is given. But it falls under 1 higher up. Counting only energies below 5 eV, it stays there longest from 0.59 eV, and that stretch ends at 0.80 eV. A clear window, in which it stays under 1 just above the plasmon, is looked for only where the plasmon lies under 5 eV.", "At 633 nm, by axis, ε is −2.6 + 18i across c and 6.3 + 8.6i along c. Depending on the polarisation, it reflects 55% across c and 33% along c, a contrast of 22 points.", "Between 0.5 and 5 eV, a small sphere of it in water absorbs with its most prominent peak at 2.28 eV, where its cross-section for each volume is 23 μm² per μm³ and ε is −0.88 + 7.2i for the polarisation that absorbs most. By 5 eV that cross-section has risen further, to 44. The sphere's plasmon needs ε₁ near −3.5 and a small ε₂.", "From 1.89 eV to 2.32 eV, ε₁ is negative for one polarisation and positive for another, and that is the widest of several such stretches. But to count as hyperbolic it has to be larger in size than ε₂ in both, and no such range is 0.05 eV wide. Within that stretch it comes nearest at 2.12 eV, where ε is −4.0 + 11i across c and 6.0 + 7.4i along c."]}, "run_times": {"this_property": ["r²SCAN single point with independent-particle optics (4 atoms, 864 k-points, 37 empty bands, k·p interpolation between the k-points): 14 min on 4 vCPUs (AMD EPYC)."]}}